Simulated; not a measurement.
{"material": "amorphous Tm₀.₆B₀.₄O₁.₅ on Si", "family": "amorphous insulators on silicon, germanium and other cubic channels", "design": {"channel": "Si", "host": "Tm", "guest": "B", "share": 0.4, "nitrogen": 0}, "what": "one periodic stack of amorphous Tm₀.₆B₀.₄O₁.₅ and Si(001), with two interfaces", "formula": "Tm29B19O88Si88", "method": "A stack is periodic, with two abrupt interfaces on Si(001), and has no native oxide, interlayer, hydrogen or fixed charge. The insulator has just enough extra anions to take the electrons of the faces' cut bonds. The insulator was melted and quenched between the faces by the learned potential PET-MAD, with every mass set to 25 u, under restraints that keep the channel whole, its back bonds free of anions, the anions apart and the film unpolarised. Then r²SCAN relaxed it for up to about eight steps at one k-point, with the channel's inner planes held, and lined up the two sides by the potentials at their atoms. The insulator's edges are medians over 6 cells of the glass alone, which PET-MAD quenched and r²SCAN relaxed. They are from PBE0 with 1/ε∞ of exact exchange, in one snapshot of PET-MAD's zero-point and 300 K vibrations. The channel's edges are HSE06's at r²SCAN's lattice, with the valence edge raised as spin–orbit coupling raises r²SCAN's. The code is our DFT code, but for the channel's lattice and spin–orbit shift and the glass's ε∞, which are VASP's.", "check_against_measurements": {"summary": "This method failed its check, against internal photoemission from one group on 12 channels and photoemission from seven groups on silicon. Between channels, a change in the insulator's conduction edge over the channel's valence edge was 0.68 eV off (root mean square), where 0.5 was allowed and predicting no change gives 0.70. A change of insulator was 0.69 eV off for electrons, against 0.64, and 0.87 for holes, against 0.92. Without silica, both were about twice as far off as predicting no change. Against internal photoemission, the conduction edges of insulators other than silica lay 0.5 eV too low on silicon, on average, and 0.5 eV too high on germanium. Barriers for holes were 0.7 eV too high on average, and Al₂O₃'s and HfO₂'s on silicon 0.9 to 2.3 eV too high. Nine of the alloy channels weren't compared, SiGe among them. The channel's gap, which the barrier for electrons subtracts, is unchecked, as are the density, the permittivity and the bonds.", "properties": {}}, "known_limit": "Where our DFT code holds a lanthanide's 4f shell in the core, it uses pslibrary's PAW files with an added f projector. That projector was set by agreement with VASP, so a repeat in VASP isn't wholly independent.", "caveats": ["The potential feels no long-range field, and it sets where the ions near the interface end up, and so the interface's dipole. Melting eight pairs again in r²SCAN moved their mean barriers by up to 0.7 eV, and the standard errors leave that out.", "A stack has a gap if r²SCAN gives it over 0.3 eV at its one k-point. The others are averaged in, and the mean is unsound if they are the majority.", "The learned potential treated Tm as Lu. DFT has Tm with its 4f shell in the core, so the edges leave out any 4f levels.", "By our own rule, a cell is partly crystallised if its cations' strongest Bragg peak is over half a perfect crystal's. Glassy ones have 0.15 to 0.4 of it, and some lie between.", "The hybrid's gaps of these glasses can miss those of real films by about 2 eV either way. Silica's is 9.9 eV against a measured 8.9 (Afanas'ev and Stesmans, 2000)."], "this_stack": {"electron_barrier_ev": 2.463, "hole_barrier_ev": 3.258, "r2scan_gap_at_one_k_point_ev": 1.264}, "mean_of_all_stacks": {"electron_barrier_ev": 2.362, "hole_barrier_ev": 3.362, "percent_with_a_gap": 100.0}, "partly_crystallised": false, "strongest_bragg_peak_of_the_cations": 0.224, "mean_atom_of_the_channel_faces": {"bonds_to_insulator_anions": 2.0, "bonds_to_insulator_cations": 0.0, "bonds_along_the_face": 0.0, "share_with_under_four_bonds": 0.0}, "largest_force_left_ev_angstrom": 0.07, "quench_ps": 14.7, "structure_from_learned_potential": {"lattice_angstrom": [[10.88, 0.0, 0.0], [0.0, 10.88, 0.0], [0.0, 0.0, 29.997]], "sites_fractional": [["Si", 0.9764, 0.9825, 0.4543], ["Si", 0.2673, 0.2852, 0.4601], ["Si", 0.9818, 0.4872, 0.4581], ["Si", 0.2726, 0.768, 0.451], ["Si", 0.4866, 0.9667, 0.4538], ["Si", 0.7756, 0.2709, 0.4519], ["Si", 0.4758, 0.4947, 0.4498], ["Si", 0.7655, 0.775, 0.4504], ["Si", 0.1283, 0.3832, 0.411], ["Si", 0.3709, 0.1251, 0.4163], ["Si", 0.1271, 0.8812, 0.4099], ["Si", 0.3701, 0.6281, 0.4037], ["Si", 0.6248, 0.3785, 0.4097], ["Si", 0.8768, 0.1253, 0.4078], ["Si", 0.6236, 0.8741, 0.4041], ["Si", 0.8776, 0.6271, 0.4102], ["Si", 0.0043, 0.2533, 0.3642], ["Si", 0.2514, 0.0059, 0.3648], ["Si", 0.0042, 0.7507, 0.3642], ["Si", 0.2463, 0.5, 0.3615], ["Si", 0.4985, 0.2462, 0.3662], ["Si", 0.7502, 0.0033, 0.362], ["Si", 0.501, 0.7484, 0.3604], ["Si", 0.7514, 0.5023, 0.3638], ["Si", 0.125, 0.125, 0.3173], ["Si", 0.375, 0.375, 0.3173], ["Si", 0.125, 0.625, 0.3173], ["Si", 0.375, 0.875, 0.3173], ["Si", 0.625, 0.125, 0.3173], ["Si", 0.875, 0.375, 0.3173], ["Si", 0.625, 0.625, 0.3173], ["Si", 0.875, 0.875, 0.3173], ["Si", 0.0, 0.0, 0.272], ["Si", 0.25, 0.25, 0.272], ["Si", 0.0, 0.5, 0.272], ["Si", 0.25, 0.75, 0.272], ["Si", 0.5, 0.0, 0.272], ["Si", 0.75, 0.25, 0.272], ["Si", 0.5, 0.5, 0.272], ["Si", 0.75, 0.75, 0.272], ["Si", 0.125, 0.375, 0.2267], ["Si", 0.375, 0.125, 0.2267], ["Si", 0.125, 0.875, 0.2267], ["Si", 0.375, 0.625, 0.2267], ["Si", 0.625, 0.375, 0.2267], ["Si", 0.875, 0.125, 0.2267], ["Si", 0.625, 0.875, 0.2267], ["Si", 0.875, 0.625, 0.2267], ["Si", 0.0, 0.25, 0.1813], ["Si", 0.25, 0.0, 0.1813], ["Si", 0.0, 0.75, 0.1813], ["Si", 0.25, 0.5, 0.1813], ["Si", 0.5, 0.25, 0.1813], ["Si", 0.75, 0.0, 0.1813], ["Si", 0.5, 0.75, 0.1813], ["Si", 0.75, 0.5, 0.1813], ["Si", 0.125, 0.125, 0.136], ["Si", 0.375, 0.375, 0.136], ["Si", 0.125, 0.625, 0.136], ["Si", 0.375, 0.875, 0.136], ["Si", 0.625, 0.125, 0.136], ["Si", 0.875, 0.375, 0.136], ["Si", 0.625, 0.625, 0.136], ["Si", 0.875, 0.875, 0.136], ["Si", 0.0074, 0.9913, 0.0909], ["Si", 0.2493, 0.2534, 0.0897], ["Si", 0.9977, 0.5028, 0.0892], ["Si", 0.2479, 0.7515, 0.0894], ["Si", 0.4977, 0.0021, 0.0885], ["Si", 0.7496, 0.2502, 0.0906], ["Si", 0.5068, 0.4951, 0.0941], ["Si", 0.7439, 0.7535, 0.0899], ["Si", 0.1263, 0.3825, 0.0434], ["Si", 0.3765, 0.1318, 0.0428], ["Si", 0.1248, 0.8681, 0.0389], ["Si", 0.3827, 0.6193, 0.0521], ["Si", 0.627, 0.38, 0.0455], ["Si", 0.8773, 0.118, 0.0502], ["Si", 0.617, 0.8749, 0.0414], ["Si", 0.8676, 0.6272, 0.0448], ["Si", 0.011, 0.232, 0.0063], ["Si", 0.2238, 0.0331, 0.0001], ["Si", 0.9704, 0.7565, 0.9944], ["Si", 0.2869, 0.4842, 0.0037], ["Si", 0.4886, 0.278, 0.999], ["Si", 0.7779, 0.9758, 0.0038], ["Si", 0.5045, 0.7222, 0.0011], ["Si", 0.7219, 0.5283, 0.9976], ["Tm", 0.0926, 0.3662, 0.556], ["Tm", 0.1728, 0.5005, 0.6663], ["B", 0.0688, 0.017, 0.7622], ["O", 0.7943, 0.9577, 0.8272], ["Tm", 0.1465, 0.2751, 0.7794], ["O", 0.5407, 0.756, 0.6643], ["O", 0.0135, 0.908, 0.7473], ["O", 0.5504, 0.5094, 0.7122], ["O", 0.4753, 0.9207, 0.7956], ["O", 0.7452, 0.0552, 0.959], ["O", 0.131, 0.6372, 0.8241], ["O", 0.5132, 0.8871, 0.584], ["O", 0.8557, 0.7315, 0.6549], ["B", 0.1732, 0.9801, 0.6093], ["B", 0.3109, 0.5473, 0.5768], ["B", 0.908, 0.6166, 0.6481], ["Tm", 0.7313, 0.2915, 0.922], ["O", 0.5187, 0.5577, 0.4966], ["O", 0.6561, 0.1724, 0.6284], ["O", 0.7471, 0.7528, 0.8496], ["Tm", 0.8316, 0.0163, 0.757], ["O", 0.4059, 0.7467, 0.9596], ["Tm", 0.4198, 0.3267, 0.8345], ["O", 0.6444, 0.0685, 0.767], ["Tm", 0.1497, 0.8188, 0.8544], ["O", 0.2524, 0.1951, 0.8338], ["O", 0.1095, 0.3472, 0.7109], ["O", 0.7102, 0.7238, 0.4972], ["Tm", 0.7543, 0.3555, 0.623], ["O", 0.9018, 0.2838, 0.5608], ["O", 0.9745, 0.5462, 0.8631], ["O", 0.762, 0.9692, 0.5806], ["O", 0.7717, 0.4831, 0.9485], ["O", 0.7399, 0.2347, 0.5056], ["B", 0.8708, 0.2146, 0.7078], ["Tm", 0.3092, 0.5821, 0.796], ["Tm", 0.4304, 0.3501, 0.7185], ["O", 0.0133, 0.0319, 0.5025], ["O", 0.7404, 0.4209, 0.5458], ["O", 0.9093, 0.5482, 0.6097], ["O", 0.9327, 0.274, 0.9614], ["O", 0.8686, 0.8787, 0.4626], ["Tm", 0.5462, 0.8632, 0.7261], ["O", 0.6181, 0.9377, 0.9062], ["O", 0.746, 0.8231, 0.7445], ["O", 0.3844, 0.6518, 0.5821], ["O", 0.6132, 0.9932, 0.6734], ["O", 0.0515, 0.4378, 0.798], ["Tm", 0.1572, 0.5264, 0.8941], ["O", 0.2741, 0.0055, 0.9492], ["O", 0.9325, 0.6175, 0.7846], ["O", 0.1694, 0.3114, 0.6173], ["O", 0.8722, 0.87, 0.9849], ["B", 0.9986, 0.2995, 0.9206], ["Tm", 0.9448, 0.9687, 0.5634], ["O", 0.8807, 0.3741, 0.4642], ["O", 0.3928, 0.8502, 0.4705], ["O", 0.086, 0.9891, 0.9059], ["O", 0.187, 0.8769, 0.5828], ["O", 0.6021, 0.1993, 0.7042], ["O", 0.5735, 0.2431, 0.9576], ["O", 0.1146, 0.1329, 0.9902], ["O", 0.5458, 0.4882, 0.8147], ["O", 0.7118, 0.5152, 0.662], ["Tm", 0.155, 0.169, 0.6706], ["O", 0.9861, 0.6824, 0.9482], ["O", 0.4681, 0.2075, 0.5572], ["O", 0.9798, 0.5772, 0.6853], ["O", 0.8807, 0.2389, 0.7535], ["Tm", 0.5237, 0.5682, 0.6388], ["Tm", 0.3652, 0.8388, 0.6321], ["Tm", 0.1229, 0.7129, 0.5528], ["Tm", 0.9371, 0.065, 0.8673], ["O", 0.0048, 0.5266, 0.511], ["O", 0.2299, 0.7054, 0.6574], ["Tm", 0.5917, 0.0185, 0.8409], ["O", 0.2594, 0.5748, 0.9595], ["Tm", 0.6793, 0.6352, 0.7962], ["O", 0.7314, 0.1142, 0.886], ["O", 0.0198, 0.0626, 0.8023], ["O", 0.3915, 0.3755, 0.4687], ["O", 0.3801, 0.3781, 0.9848], ["B", 0.2077, 0.0036, 0.911], ["O", 0.3142, 0.7812, 0.8166], ["O", 0.5609, 0.3967, 0.6058], ["O", 0.73, 0.5166, 0.8532], ["O", 0.8711, 0.0964, 0.6937], ["O", 0.9334, 0.2551, 0.885], ["O", 0.6019, 0.3455, 0.8708], ["O", 0.2711, 0.0166, 0.6347], ["B", 0.8294, 0.8452, 0.8447], ["O", 0.1907, 0.2762, 0.5059], ["O", 0.352, 0.4398, 0.5603], ["B", 0.018, 0.5604, 0.8169], ["Tm", 0.5325, 0.3801, 0.5363], ["O", 0.2148, 0.7018, 0.4935], ["B", 0.6265, 0.4493, 0.8474], ["O", 0.6549, 0.6719, 0.5833], ["B", 0.2721, 0.7197, 0.701], ["O", 0.9456, 0.8358, 0.8611], ["Tm", 0.6914, 0.8343, 0.6263], ["O", 0.0654, 0.0437, 0.6136], ["B", 0.8046, 0.315, 0.5353], ["B", 0.6284, 0.1175, 0.6677], ["O", 0.755, 0.5401, 0.7386], ["Tm", 0.5317, 0.7424, 0.5327], ["O", 0.3134, 0.3854, 0.7727], ["B", 0.3225, 0.1082, 0.8536], ["O", 0.443, 0.1338, 0.86], ["O", 0.1043, 0.3585, 0.9218], ["O", 0.1442, 0.0917, 0.739], ["O", 0.3621, 0.4612, 0.6575], ["O", 0.9433, 0.7731, 0.555], ["Tm", 0.5916, 0.0581, 0.5627], ["O", 0.2732, 0.9971, 0.8701], ["O", 0.241, 0.6236, 0.7286], ["Tm", 0.3733, 0.2925, 0.6139], ["O", 0.3431, 0.2186, 0.6786], ["Tm", 0.8417, 0.6287, 0.8996], ["Tm", 0.8209, 0.6198, 0.5483], ["Tm", 0.9185, 0.739, 0.7285], ["B", 0.304, 0.6893, 0.943], ["B", 0.6914, 0.0277, 0.9185], ["O", 0.3461, 0.8203, 0.7089], ["O", 0.1838, 0.5494, 0.5862], ["O", 0.2352, 0.7284, 0.9083], ["B", 0.4251, 0.8073, 0.7999], ["O", 0.5197, 0.2462, 0.774], ["O", 0.5665, 0.9881, 0.4979], ["O", 0.3115, 0.477, 0.8581], ["O", 0.494, 0.7123, 0.7803], ["Tm", 0.9331, 0.4356, 0.7388], ["B", 0.5894, 0.1701, 0.7498], ["O", 0.6161, 0.632, 0.983], ["O", 0.8637, 0.3154, 0.6801], ["B", 0.6732, 0.5179, 0.7052]]}, "structure_after_r2scan": {"lattice_angstrom": [[10.88, 0.0, 0.0], [0.0, 10.88, 0.0], [0.0, 0.0, 29.997]], "sites_fractional": [["Si", 0.9778, 0.9834, 0.4531], ["Si", 0.2693, 0.2841, 0.4598], ["Si", 0.9843, 0.4845, 0.4571], ["Si", 0.2715, 0.7648, 0.4493], ["Si", 0.4877, 0.9611, 0.4533], ["Si", 0.7758, 0.2707, 0.4502], ["Si", 0.475, 0.4961, 0.4487], ["Si", 0.7685, 0.7758, 0.4493], ["Si", 0.1302, 0.381, 0.4107], ["Si", 0.3727, 0.1236, 0.4173], ["Si", 0.1269, 0.8808, 0.4093], ["Si", 0.3694, 0.627, 0.4023], ["Si", 0.6246, 0.3798, 0.4093], ["Si", 0.8767, 0.1246, 0.4069], ["Si", 0.6248, 0.8733, 0.4034], ["Si", 0.8796, 0.6267, 0.41], ["Si", 0.0043, 0.2534, 0.3637], ["Si", 0.2528, 0.0055, 0.3647], ["Si", 0.0045, 0.7508, 0.3636], ["Si", 0.2457, 0.4985, 0.3607], ["Si", 0.4982, 0.2458, 0.366], ["Si", 0.7504, 0.0028, 0.3612], ["Si", 0.5012, 0.7482, 0.3599], ["Si", 0.7527, 0.5026, 0.3635], ["Si", 0.125, 0.125, 0.3173], ["Si", 0.375, 0.375, 0.3173], ["Si", 0.125, 0.625, 0.3173], ["Si", 0.375, 0.875, 0.3173], ["Si", 0.625, 0.125, 0.3173], ["Si", 0.875, 0.375, 0.3173], ["Si", 0.625, 0.625, 0.3173], ["Si", 0.875, 0.875, 0.3173], ["Si", 0.0, 0.0, 0.272], ["Si", 0.25, 0.25, 0.272], ["Si", 0.0, 0.5, 0.272], ["Si", 0.25, 0.75, 0.272], ["Si", 0.5, 0.0, 0.272], ["Si", 0.75, 0.25, 0.272], ["Si", 0.5, 0.5, 0.272], ["Si", 0.75, 0.75, 0.272], ["Si", 0.125, 0.375, 0.2267], ["Si", 0.375, 0.125, 0.2267], ["Si", 0.125, 0.875, 0.2267], ["Si", 0.375, 0.625, 0.2267], ["Si", 0.625, 0.375, 0.2267], ["Si", 0.875, 0.125, 0.2267], ["Si", 0.625, 0.875, 0.2267], ["Si", 0.875, 0.625, 0.2267], ["Si", 0.0, 0.25, 0.1813], ["Si", 0.25, 0.0, 0.1813], ["Si", 0.0, 0.75, 0.1813], ["Si", 0.25, 0.5, 0.1813], ["Si", 0.5, 0.25, 0.1813], ["Si", 0.75, 0.0, 0.1813], ["Si", 0.5, 0.75, 0.1813], ["Si", 0.75, 0.5, 0.1813], ["Si", 0.125, 0.125, 0.136], ["Si", 0.375, 0.375, 0.136], ["Si", 0.125, 0.625, 0.136], ["Si", 0.375, 0.875, 0.136], ["Si", 0.625, 0.125, 0.136], ["Si", 0.875, 0.375, 0.136], ["Si", 0.625, 0.625, 0.136], ["Si", 0.875, 0.875, 0.136], ["Si", 0.0062, 0.9914, 0.0907], ["Si", 0.2493, 0.2523, 0.09], ["Si", 0.9968, 0.5029, 0.0893], ["Si", 0.2467, 0.752, 0.0896], ["Si", 0.4972, 0.0014, 0.0887], ["Si", 0.7486, 0.2513, 0.0911], ["Si", 0.5069, 0.4952, 0.0941], ["Si", 0.744, 0.7519, 0.0895], ["Si", 0.1239, 0.3802, 0.0438], ["Si", 0.3743, 0.129, 0.0428], ["Si", 0.1219, 0.8659, 0.0384], ["Si", 0.3794, 0.6178, 0.0527], ["Si", 0.6266, 0.3784, 0.0452], ["Si", 0.874, 0.1185, 0.0506], ["Si", 0.6144, 0.8727, 0.0413], ["Si", 0.8657, 0.6244, 0.0438], ["Si", 0.0102, 0.2287, 0.0066], ["Si", 0.2212, 0.0298, 0.0002], ["Si", 0.9652, 0.757, 0.9942], ["Si", 0.2851, 0.4801, 0.0049], ["Si", 0.4867, 0.2753, 0.0], ["Si", 0.7744, 0.9767, 0.0043], ["Si", 0.5033, 0.7164, 0.0014], ["Si", 0.7212, 0.5244, 0.9963], ["Tm", 0.095, 0.3639, 0.5562], ["Tm", 0.188, 0.4887, 0.6647], ["B", 0.0802, 0.0013, 0.7598], ["O", 0.8075, 0.9476, 0.8234], ["Tm", 0.1634, 0.2586, 0.7781], ["O", 0.5487, 0.7473, 0.6629], ["O", 0.0209, 0.8947, 0.7442], ["O", 0.5682, 0.5003, 0.7122], ["O", 0.4816, 0.9065, 0.794], ["O", 0.7411, 0.057, 0.959], ["O", 0.1474, 0.6161, 0.823], ["O", 0.5196, 0.8824, 0.5844], ["O", 0.8674, 0.7174, 0.6519], ["B", 0.1769, 0.9735, 0.6075], ["B", 0.3195, 0.5439, 0.5751], ["B", 0.9205, 0.6029, 0.6447], ["Tm", 0.7343, 0.2764, 0.9248], ["O", 0.5187, 0.5592, 0.4954], ["O", 0.6595, 0.1659, 0.6264], ["O", 0.7515, 0.743, 0.8432], ["Tm", 0.8421, 0.0028, 0.7525], ["O", 0.4054, 0.7392, 0.9594], ["Tm", 0.4354, 0.3067, 0.8339], ["O", 0.6507, 0.0476, 0.7632], ["Tm", 0.1576, 0.8039, 0.852], ["O", 0.2695, 0.1735, 0.832], ["O", 0.1224, 0.3348, 0.71], ["O", 0.7132, 0.7217, 0.4958], ["Tm", 0.7654, 0.3468, 0.619], ["O", 0.9037, 0.278, 0.5596], ["O", 0.9854, 0.5343, 0.8615], ["O", 0.769, 0.9618, 0.5798], ["O", 0.7699, 0.4776, 0.9472], ["O", 0.7415, 0.2303, 0.5039], ["B", 0.875, 0.2, 0.7037], ["Tm", 0.3286, 0.5641, 0.7955], ["Tm", 0.4479, 0.3374, 0.7167], ["O", 0.0188, 0.0322, 0.5011], ["O", 0.7484, 0.4192, 0.5421], ["O", 0.9207, 0.5367, 0.6056], ["O", 0.9327, 0.2722, 0.9615], ["O", 0.8684, 0.8816, 0.463], ["Tm", 0.5554, 0.8562, 0.7246], ["O", 0.6398, 0.918, 0.9052], ["O", 0.7537, 0.8078, 0.7411], ["O", 0.3886, 0.6509, 0.5811], ["O", 0.6194, 0.9843, 0.6709], ["O", 0.0622, 0.4163, 0.7979], ["Tm", 0.1694, 0.5099, 0.892], ["O", 0.2754, 0.0001, 0.9498], ["O", 0.9531, 0.6006, 0.7814], ["O", 0.1812, 0.3079, 0.6167], ["O", 0.8704, 0.8737, 0.9851], ["B", 0.0045, 0.288, 0.9208], ["Tm", 0.9527, 0.9618, 0.5616], ["O", 0.8835, 0.3708, 0.4641], ["O", 0.3916, 0.8465, 0.4686], ["O", 0.0948, 0.9705, 0.9033], ["O", 0.1817, 0.8685, 0.5819], ["O", 0.6136, 0.1887, 0.7028], ["O", 0.5688, 0.2399, 0.9578], ["O", 0.1116, 0.1289, 0.9891], ["O", 0.5516, 0.4749, 0.814], ["O", 0.7227, 0.506, 0.6587], ["Tm", 0.168, 0.1616, 0.6682], ["O", 0.9785, 0.6845, 0.9476], ["O", 0.4776, 0.2026, 0.5533], ["O", 0.9919, 0.561, 0.6816], ["O", 0.8885, 0.2191, 0.7498], ["Tm", 0.535, 0.5606, 0.6361], ["Tm", 0.3709, 0.8285, 0.6306], ["Tm", 0.1229, 0.7011, 0.5513], ["Tm", 0.9477, 0.05, 0.8652], ["O", 0.0097, 0.5234, 0.5101], ["O", 0.2387, 0.693, 0.6575], ["Tm", 0.6061, 0.9947, 0.8391], ["O", 0.2571, 0.5677, 0.9598], ["Tm", 0.6844, 0.6188, 0.7915], ["O", 0.7385, 0.1022, 0.8844], ["O", 0.0385, 0.0433, 0.8013], ["O", 0.3922, 0.3762, 0.4679], ["O", 0.3786, 0.3755, 0.9857], ["B", 0.2156, 0.9884, 0.9105], ["O", 0.3239, 0.7649, 0.816], ["O", 0.5737, 0.3894, 0.6022], ["O", 0.7393, 0.5066, 0.8495], ["O", 0.8688, 0.0831, 0.6884], ["O", 0.9444, 0.2365, 0.8857], ["O", 0.6141, 0.3354, 0.8706], ["O", 0.278, 0.0068, 0.632], ["B", 0.8377, 0.8323, 0.8401], ["O", 0.1948, 0.2758, 0.5061], ["O", 0.3665, 0.4375, 0.5601], ["B", 0.0327, 0.5428, 0.8152], ["Tm", 0.5424, 0.3753, 0.5321], ["O", 0.2174, 0.698, 0.4925], ["B", 0.6363, 0.4376, 0.8462], ["O", 0.6588, 0.6674, 0.5812], ["B", 0.2839, 0.7073, 0.7008], ["O", 0.9516, 0.8188, 0.858], ["Tm", 0.7005, 0.8253, 0.625], ["O", 0.0728, 0.0433, 0.6121], ["B", 0.81, 0.3117, 0.5324], ["B", 0.6365, 0.1082, 0.6656], ["O", 0.7752, 0.5322, 0.7346], ["Tm", 0.535, 0.7455, 0.5301], ["O", 0.3298, 0.3669, 0.7714], ["B", 0.3384, 0.0872, 0.853], ["O", 0.4596, 0.1118, 0.8593], ["O", 0.1105, 0.3465, 0.9226], ["O", 0.1521, 0.078, 0.7357], ["O", 0.3787, 0.4494, 0.657], ["O", 0.9448, 0.7673, 0.5528], ["Tm", 0.5996, 0.0514, 0.5616], ["O", 0.2861, 0.9793, 0.8708], ["O", 0.2584, 0.6087, 0.7281], ["Tm", 0.3876, 0.2852, 0.6111], ["O", 0.3567, 0.2081, 0.6765], ["Tm", 0.8491, 0.6199, 0.896], ["Tm", 0.8232, 0.6156, 0.5454], ["Tm", 0.9276, 0.7207, 0.7255], ["B", 0.304, 0.6805, 0.9429], ["B", 0.7011, 0.0172, 0.9173], ["O", 0.3549, 0.8104, 0.7083], ["O", 0.1928, 0.541, 0.5851], ["O", 0.2397, 0.7157, 0.9066], ["B", 0.4324, 0.7928, 0.7978], ["O", 0.538, 0.2328, 0.7735], ["O", 0.5672, 0.9671, 0.4988], ["O", 0.3233, 0.4551, 0.8571], ["O", 0.502, 0.6986, 0.7784], ["Tm", 0.9479, 0.418, 0.7367], ["B", 0.6021, 0.155, 0.7481], ["O", 0.6138, 0.6268, 0.9828], ["O", 0.8719, 0.3038, 0.6776], ["B", 0.6895, 0.5095, 0.7023]]}, "definitions": "The barrier for holes is the channel's valence edge less the insulator's, and that for electrons is the insulator's conduction edge less the channel's. By our own rule, the glass's valence edge passes over one filled level for every 20 anions, which in oxides usually puts it 0.2 to 0.7 eV under the highest, and with nitrogen can put it further. Its conduction edge passes over up to as many empty levels that are spread over fewer than ten atoms.", "run_times": ["r²SCAN and HSE06 on the channel's crystal in our DFT code (8 atoms): 26 s on 16 vCPUs (Intel Xeon).", "melt, quench and vibrations of the glass with PET-MAD, 6 runs (110 atoms): 1,004 to 1,323 s each on 4 vCPUs (Intel Xeon).", "r²SCAN relaxation of the glass in our DFT code, 6 runs (110 atoms): 260 to 825 s each on 16 vCPUs (AMD EPYC, Intel Xeon).", "levels of the glass in our DFT code, once with HSE06 and twice with dielectric-dependent PBE0, 6 runs (110 atoms): 285 to 583 s each on 16 vCPUs (AMD EPYC, Intel Xeon).", "melt and quench of the insulator on the channel with PET-MAD, 10 runs (224 atoms): 722 to 1,445 s each on 16 vCPUs (AMD EPYC, Intel Xeon).", "r²SCAN relaxation of the stack in our DFT code, 10 runs (224 atoms): 146 to 671 s each on 16 vCPUs (Intel Xeon)."]}